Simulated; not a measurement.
{"formula": "La8GeSe3S4", "space_group": "R-3m", "property": "surface energy and work function", "of": {"face": "(1 0 -1 1)", "terminations": ["half a plane of Se2S2, with 4 La at 1.76 Å beneath it as cut", "half a plane of Se2S2, with 4 La at 1.76 Å beneath it as cut"]}, "method": {"name": "r²SCAN+rVV10 on a slab", "program": "dft", "known_error": "In our r²SCAN tests, work functions were 0.2 eV too low on average and up to 0.7 (37 faces of 16 crystals), and five elements' mean surface energies within 21% of measurement; compounds' are untested."}, "notes": ["The surface stress is rough: in our test on one face of a metal, it went from 0.8 to 1.9 N/m with the mesh and the thickness.", "The cut leaves half of one plane on each side, and a face that ends in a whole plane can have very different values.", "The cut breaks 9.6 La–S (2.94 to 3.00 Å) and 9.6 La–Se (3.06 to 3.07 Å) bonds per nm², for the two new faces together.", "The slab's two sides end in the same planes, but their atoms may lie differently, so its energy and stress are their means, and any pair of numbers has one for each.", "The slab is bare and stoichiometric. A learned potential (PET-OMat) chose its cut and starting positions, from which r²SCAN+rVV10 relaxed it, with its middle held. A reconstruction may have been missed, and no other thickness was tried."], "structure": {"cell": {"a": 8.49, "c": 20.772}, "sites": [["La", "6c", 0, 0, 0.2447], ["La", "18h", 0.1638, 0.8362, 0.0866], ["Ge", "3a", 0, 0, 0], ["Se", "9e", 0.5, 0, 0], ["S", "3b", 0, 0, 0.5], ["S", "9d", 0.5, 0, 0.5]], "relaxed_in": "r²SCAN+rVV10", "starting_structure": "a calculated one from the Alexandria database", "slab": {"atoms": 32, "thickness_A": 13.9, "surface_cell": {"a": 8.48, "b": 8.48, "gamma": 119.9}}}, "values": {"mean_surface_energy_J_per_m2": 1.33, "work_function_eV": [3.98, 4.04], "mean_tensile_surface_stress_averaged_over_directions_N_per_m": 0.2, "outer_atoms_move_out_from_slab_middle_A": [{"S": -0.25, "Se": -0.1}, {"Se": -0.09, "S": -0.27}]}, "ground_state": {"method": "r²SCAN+rVV10", "program": "dft", "energy_above_hull_meV_per_atom": 12, "magnetic_order": "none"}, "notes_on_the_results": {"notes": ["Another cut of this face gives 1.47 J/m², as the mean of its two sides."]}, "run_times": {"this_property": ["The learned potential PET-OMat, first guess at the structure, which DFT may not use (16 atoms): 10 s on 4 vCPUs (AMD EPYC).", "The learned potential PET-OMat, screening and relaxations of candidate slabs, 3 runs (at most 112 atoms): from 26 s (1 face) to 2.2 min (12 faces) on 16 vCPUs, summing to 3.2 min.", "r²SCAN+rVV10 relaxation in a fixed cell, 5 runs (32 atoms, 25 k-points, cell with vacuum): from 68 s (5 steps) to 2.8 min (6 steps) on 16 vCPUs (Intel Xeon), summing to 9.5 min.", "r²SCAN+rVV10 single point, 8 runs: from 32 s (16 atoms, 490 k-points) to 2.2 min (16 atoms, 539 k-points) on 16 vCPUs, summing to 11 min.", "Together these used 6.4 vCPU-hours.", "These runs were for 5 cuts of its faces together."]}}